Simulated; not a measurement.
{"formula": "Pt3Si", "space_group": "Pnma", "property": "lattice thermal conductivity", "of": {"temperature_K": 600}, "method": {"name": "the phonons' Boltzmann equation with three-phonon, four-phonon and isotope scattering but none by electrons, and wave-like tunnelling between branches, on forces from r²SCAN", "program": "The DFT code, phono3py 4.13 and FourPhonon 1.3, with our own scripts for the force constants", "known_error": "In our tests near 300 K, some in PBEsol, crystals that were too anharmonic for this method or had imaginary modes came out at 0.3 to 4 times the measured value."}, "notes": ["In r²SCAN the crystal has no gap, or one of under 0.1 eV. Heat that electrons carry, which is most of a good metal's, is left out, and so is their scattering of phonons. In our test, InAs, InSb and black phosphorus, whose calculated gaps are under 0.1 eV, came within 13% of their measured conductivities. Cu, TiC and θ-TaN came within 15% of the lattice's part in published calculations that have that scattering, but W was 4 times as high. Al was about 2 to 3.5 times as high as published even without it. TiN, HfN, TaC and NbC, which were checked for their high values, were 4 to 9 times as high as published lattice parts.", "The supercells' electrons are smeared by 0.2 eV, which weakens any anomaly that comes from the Fermi surface.", "Wavevectors q are in the reciprocal axes of the conventional cell.", "The values leave out spin–orbit coupling."], "caution": "Some of these results are doubtful; see the notes after them.", "structure": {"cell": {"a": 5.656, "b": 7.574, "c": 5.54}, "sites": [["Pt", "4c", 0.0043, 0.25, 0.0796], ["Pt", "8d", 0.1807, 0.0482, 0.6867], ["Si", "4c", 0.4127, 0.25, -0.0023]], "relaxed_in": "r²SCAN", "starting_structure": "a calculated one from the Materials Project"}, "values": {"conductivity_W_per_m_K": null}, "ground_state": {"method": "r²SCAN", "program": "dft", "energy_above_hull_meV_per_atom": 72, "magnetic_order": "none"}, "notes_on_the_results": {"notes": ["The conductivity isn't settled, since at 600 K the calculated widths of its phonons are on average 10.5% of their frequencies, and we trust this perturbation theory only up to 8%. The fitted force constants give no imaginary phonon.", "The solution itself came to 0.66 W/(m K), as a mean over directions. That and the figures below may be far off, and count as no values. In our tests, crystals that were too anharmonic mostly came out at 0.4 to 0.9 times their measured conductivities, but CuI at 4 times. The force constants were fitted to the forces in 86 randomly displaced supercells, without the long-range forces of Born charges, which need a gap.", "By direction, the solution came to 0.68 W/(m K) along a, 0.73 along b and 0.58 along c.", "The heat capacity is 2.74 MJ/(m³ K). In displacements as large as classical thermal motion's, the cubic forces are 29% of the harmonic ones. The strongest bonds set that figure, which says little of a loosely held atom. Over all the modes, most of which carry little heat, the phonons' widths are on average 10.5% of their frequencies. Four-phonon collisions make 20% of the scattering of those that carry the heat.", "Half of the heat is carried by phonons below 43 cm⁻¹, and nine tenths below 126, in a spectrum that reaches 411 and whose widest gap runs from 162 to 273. Half is carried by free paths of over 1.7 nm, in modes that hold 2.1% of the heat capacity. Half is carried by phonons that are faster than 1.4 km/s, and half by those that live longer than 1.2 ps. These medians follow whichever modes still carry the heat, so more scattering can raise them.", "By frequency, in steps of 20 cm⁻¹ from zero, the shares of the heat are 16, 31, 14, 11, 9, 7, 5 and 3%, with 4% above 160. By branch, counted from the lowest at each wavevector, the first 6 carry 18, 21, 14, 3, 2 and 2%, and the other 42 together 40%.", "These are the 8 modes with the largest shares of the heat on this mesh of 567 wavevectors, each with its number of equivalent wavevectors, its frequency, speed and lifetime, and their joint share: branch 3 at q = (1/9, 0, 0), ×2, 26 cm⁻¹, 3.9 km/s, 8.2 ps, 3.9%; branch 3 at q = (0, 1/7, 0), ×2, 26 cm⁻¹, 3.9 km/s, 5.9 ps, 2.7%; branch 3 at q = (1/9, 1/7, 0), ×4, 36 cm⁻¹, 3.6 km/s, 2.5 ps, 1.7%; branch 2 at q = (0, 0, 1/9), ×2, 13 cm⁻¹, 2.0 km/s, 11 ps, 1.4%; branch 1 at q = (1/9, 1/7, 1/9), ×8, 17 cm⁻¹, 1.6 km/s, 5.8 ps, 1.4%; branch 2 at q = (0, 1/7, 0), ×2, 12 cm⁻¹, 2.0 km/s, 12 ps, 1.4%; branch 2 at q = (1/9, 1/7, 1/9), ×8, 19 cm⁻¹, 1.6 km/s, 5.3 ps, 1.4%; branch 2 at q = (1/9, 0, 1/9), ×4, 18 cm⁻¹, 1.9 km/s, 7.0 ps, 1.3%. The modes nearest Γ also stand for the longer waves that the mesh misses, so their shares, and those of the lowest frequencies, depend on the mesh. The four-phonon rates are sampled at random, so the lifetime and share of a mode that is scattered mostly that way can be far off.", "It would be 15% higher without four-phonon scattering, the same with one isotope of each element, and the same by relaxation times. Tunnelling between modes gives 46% of it, or 0.31 W/(m K), which is left out of the shares of the heat above. Tunnelling isn't calculated again for any figure in grains, with one isotope or without four-phonon scattering. Our own correction for the longest sound waves, which phono3py's mesh samples poorly, gives 6% of the conductivity. In grains of 100 nm, whose walls scatter every phonon, it is 0.64 W/(m K), or 97% as much.", "At 600 K its phonons are strongly damped. Heat then also shifts their frequencies, which is left out, and can change the value by a third or more.", "A separate calculation of its harmonic spectrum, by frozen waves, found no imaginary mode at its own wavevectors."]}, "run_times": {"this_property": ["Drawing of randomly displaced supercells: 2 s on 4 vCPUs (AMD EPYC).", "r²SCAN single point, 90 runs: from 26 s (48 atoms, 30 k-points) to 8.2 min (80 atoms, 30 k-points) on 16 vCPUs, summing to 1.8 h.", "phono3py and FourPhonon, phonon Boltzmann transport with three-phonon scattering and randomly sampled four-phonon processes, after a fit of force constants to given forces (16 atoms, 567 three-phonon q-points): 4.1 min on 16 vCPUs (AMD EPYC).", "Together these used 30 vCPU-hours."]}}